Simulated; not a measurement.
{"title": "The binding of Mo–F pairs in Cu", "host": {"structure": "face-centred cubic", "space_group": "Fm-3m (225)", "sites_in_the_supercell": 108, "its_shortest_side_Å": 10.7}, "method": "Plane-wave PAW DFT in VASP 6.6.1, at 0 K and with no zero-point energy, in one periodic supercell of the ideal crystal. The learned potential PET-MAD proposed starts, and r²SCAN relaxed them. PBEsol and RPBE are single points on those structures, scaled to each one's own volume, and might themselves prefer others. All three share r²SCAN's corrections for a denser k-mesh and for elastic images. Relaxations were at a fixed lattice, at 420 eV on a 2×2×2 shifted mesh. The pairs' began shaken, and any symmetry that they nearly ended with was then made exact. The guests' values are from final single points at 500 eV, on a 4×4×4 shifted mesh, with Gaussian smearing of 0.2 eV extrapolated to none. The denser mesh is 6×6×6 shifted, with r²SCAN's density held, so VASP warns of its stress and forces, which aren't used. The potential relaxed 27 placings of the pair, and r²SCAN 4 of those: the nearest few, and the potential's lowest. So a lower form, or a bound one further apart, can have been missed. Sites are compared without the correction for images, with a replaced atom going to the bulk. Alone, Mo was relaxed with spin. No lone moment over 0.15 μB lasted, and the pairs ran without spin. A run with spin began with a few cycles of PBEsol+U, which aren't meant to converge, so that its moments started full. No value has a U.", "definitions": "A binding energy is the total energy of the two lone guests' cells, less that of the pair's cell and the perfect one, so it's positive where they attract. It's corrected for each cell's elastic energy with its periodic images, by point dipoles in an anisotropic continuum, from r²SCAN's stresses and stiffness in all three methods. Each guest is on the site that r²SCAN found lowest for it alone, of those listed as tried, and may shift in a pair. Only the lowest place of each sort is given, and another, such as a second kind of void, can lie within 0.03 eV. The host lacks only the atoms that the guests replace. No further vacancy, antisite or third guest takes part, and nothing precipitates, though any of those may lie far lower. Spins are collinear, with no spin–orbit coupling. A relaxation volume is that by which the free crystal would swell, and a moment is that in the atom's own sphere. A guest's neighbours are the host's atoms up to 0.35 Å beyond its nearest. A lone guest's offset of under 0.1 Å from its site may only be left from a shaken start.", "lab_check": "Pairs of two substitutional guests narrowly missed one of our marks against measurements. For five first-neighbour pairs of In in Cu and Ag, measured by perturbed angular correlation (tabulated by Baumvol et al., Phys. Rev. B 22, 5115), r²SCAN's mean error is 0.032 eV, or 29% of their mean binding, where the mark was 30%. But its mean error in their differences is 78% of the mean difference, where the mark was 70%. The sign is right in those five, and in five of six others of In in Ag (measured by Sternik and Królas). The sixth, In–Mn, attracts in the lab, while r²SCAN finds next to no binding. No other host, and no non-metal guest, was checked.", "known_errors": "The cell's size is probably the largest error. Going from 108 to 256 atoms moved r²SCAN's binding energy of the closest pair by 0.004 eV (2%) for Al–Al in Cu and 0.005 (10%) for Cu–Cu in Al, but by 0.08 (48%) for Ti–O in Al, whose greatest fell by 0.06 (60%). So one of under about 0.1 eV may be the cell's, even where the methods agree. Relaxing at the coarser settings can leave 0.02 eV, which is 20% of a weak binding of 0.1 eV. In five cases, denser meshes moved r²SCAN's by up to 0.024 eV (at most 14% of a case's largest), and the other two methods', with the shared correction, by up to 0.04 (at most 42%). In two, a higher cutoff with harder datasets moved them by up to 0.008 eV (5%). Those tests moved a lone guest's relaxation volume by up to 1.3 Å³ (20%). A harder search with the same potential, from another seed, found no lower pair in 6 of 6 cases. All these tests were in Al or Cu, but for one of the self-consistent mesh in Mo. Halving the smearing moves a binding energy by 0.005 eV on average (5% of a weak one), and by up to 0.025. No second code has repeated these values.", "host's_volume_per_atom_Å³": {"r²SCAN": 11.39, "PBEsol": 11.31, "RPBE": 12.41}, "lone_guests_in_r²SCAN": {"Mo": {"site": "in place of Cu", "neighbours_Å": "12 Cu at 2.57", "off_its_site_Å": 0.0, "Bader_charge": 0.54, "moment_μB": 0.01, "relaxation_volume_Å³": 5.7, "principal_elastic_dipoles_eV": [5.8, 5.8, 5.8]}, "F": {"site": "in place of Cu", "other_sites_tried_eV_above_it": {"between the sites": 0.93}, "neighbours_Å": "1 Cu at 2.26, 2 Cu at 2.35, 1 Cu at 2.45, 2 Cu at 2.49", "off_its_site_Å": 0.36, "Bader_charge": -0.75, "relaxation_volume_Å³": 0.9, "principal_elastic_dipoles_eV": [0.8, 0.9, 1.0]}}, "pairs": [{"distance_Å": 2.1, "binding_energy_eV": {"r²SCAN": 0.22, "PBEsol": 0.23, "RPBE": 0.197}, "of_which_the_corrections_eV": {"for_images": 0.004, "to_the_densest_mesh": 0.01}, "r²SCAN": {"their_sites'_distance_Å": 2.53, "shared_neighbours": 4, "change_in_relaxation_volume_Å³": 0.2, "host's_largest_move_Å": 0.16, "Mo": {"neighbours_Å": "1 Cu at 2.56, 1 Cu at 2.58, 1 Cu at 2.59, 6 Cu at 2.60, 1 Cu at 2.61, 1 Cu at 2.66", "off_its_site_Å": 0.12, "Bader_charge": 0.74}, "F": {"neighbours_Å": "1 Cu at 2.40, 1 Cu at 2.44, 1 Cu at 2.51, 1 Cu at 2.55, 1 Cu at 2.64, 1 Cu at 2.65, 1 Cu at 2.69, 1 Cu at 2.73", "off_its_site_Å": 0.35, "Bader_charge": -0.74}}}, {"distance_Å": 4.14, "binding_energy_eV": {"r²SCAN": -0.035, "PBEsol": -0.039, "RPBE": -0.025}, "of_which_the_corrections_eV": {"for_images": 0.003, "to_the_densest_mesh": -0.009}, "r²SCAN": {"their_sites'_distance_Å": 3.57, "shared_neighbours": 0, "change_in_relaxation_volume_Å³": 0.4, "host's_largest_move_Å": 0.07, "Mo": {"neighbours_Å": "4 Cu at 2.56, 8 Cu at 2.57", "off_its_site_Å": 0.0, "Bader_charge": 0.53}, "F": {"neighbours_Å": "4 Cu at 2.23", "off_its_site_Å": 0.56, "Bader_charge": -0.75}}}, {"distance_Å": 4.58, "binding_energy_eV": {"r²SCAN": 0.072, "PBEsol": 0.071, "RPBE": 0.07}, "of_which_the_corrections_eV": {"for_images": 0.002, "to_the_densest_mesh": -0.003}, "r²SCAN": {"their_sites'_distance_Å": 4.37, "shared_neighbours": 0, "change_in_relaxation_volume_Å³": -0.2, "host's_largest_move_Å": 0.06, "Mo": {"neighbours_Å": "2 Cu at 2.56, 5 Cu at 2.57, 5 Cu at 2.58", "off_its_site_Å": 0.01, "Bader_charge": 0.55}, "F": {"neighbours_Å": "1 Cu at 2.24, 1 Cu at 2.32, 1 Cu at 2.37, 2 Cu at 2.46, 1 Cu at 2.52", "off_its_site_Å": 0.38, "Bader_charge": -0.75}}}], "greatest_binding_energy_of_these_eV": {"r²SCAN": 0.22, "PBEsol": 0.23, "RPBE": 0.197}, "the_methods'_agreement": {"the_closest_form": "attracts in r²SCAN, PBEsol and RPBE", "each_method's_lowest_form": "attracts in r²SCAN, PBEsol and RPBE", "methods_that_prefer_another_form_than_r²SCAN's_by_over_0.02_eV": "none"}, "pairing_constant": {"about": "The number of pairs over the product of the lone guests' numbers, all three counted per host atom, in a dilute solution at equilibrium. It's summed over the listed forms that bind, each by its number of orientations, and has no vibrational or magnetic entropy, so it's good only to an order of magnitude at best. It's less sure where a lone guest rattles on its site, as F does in Cu, whose 24 orientations could as well count as one. The guests may not move fast enough to reach it.", "log10_at_100_°C": {"r²SCAN": 3.0, "PBEsol": 3.1, "RPBE": 2.7}, "log10_at_400_°C": {"r²SCAN": 1.7, "PBEsol": 1.7, "RPBE": 1.5}}, "atoms_near_r²SCAN's_lowest_pair_Å": "Mo 0.00 0.00 0.00; F 1.37 -1.58 -0.07; Cu -0.15 -1.75 -1.93; Cu -0.11 -3.52 0.00; Cu -0.14 -1.75 1.92; Cu 1.75 0.14 -1.92; Cu 1.73 1.88 0.00; Cu -1.90 -1.74 0.00; Cu 1.75 0.13 1.91; Cu -0.09 1.88 1.80; Cu -1.89 0.08 1.79; Cu -0.09 1.88 -1.80; Cu -1.89 0.08 -1.80; Cu 1.71 -3.53 -1.83; Cu -1.88 1.87 0.00; Cu 3.48 0.09 0.00; Cu 1.70 -3.52 1.82; Cu 3.50 -1.71 -1.82; Cu 3.48 -3.49 0.00; Cu 3.50 -1.71 1.81", "run_times": ["a reference's energy against its size, by r²SCAN in VASP (1 atoms): 138 s on 32 vCPUs (AMD EPYC).", "a reference's energy against its size, by PBEsol in VASP (1 atoms): 50 s on 32 vCPUs (AMD EPYC).", "a reference's energy against its size, by RPBE in VASP (1 atoms): 55 s on 32 vCPUs (AMD EPYC).", "a relaxation by r²SCAN at the quick settings, in VASP, 10 runs (108 to 109 atoms): 539 to 5,613 s each on 32 vCPUs (AMD EPYC, Intel Xeon).", "the strained host, for its stiffness, by r²SCAN in VASP, 6 runs (1 atoms): 391 to 592 s each on 32 vCPUs (AMD EPYC).", "tests of the perfect cell for a distortion and a moment, by r²SCAN in VASP (108 atoms): 4,659 s on 32 vCPUs (AMD EPYC).", "a single point by r²SCAN at the final settings, and on a denser mesh with its density held, in VASP, 9 runs (108 to 109 atoms): 1,331 to 14,384 s each on 32 vCPUs (AMD EPYC, Intel Xeon).", "a search with the learned potential PET-MAD, 6 runs: 43 to 113 s each on 8 vCPUs (AMD EPYC, Intel Xeon).", "a single point by PBEsol at the final settings, in VASP, 6 runs (108 atoms): 366 to 6,405 s each on 32 vCPUs (AMD EPYC, Intel Xeon).", "a single point by RPBE at the final settings, in VASP, 6 runs (108 atoms): 449 to 4,742 s each on 32 vCPUs (AMD EPYC, Intel Xeon)."]}